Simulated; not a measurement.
{"formula": "Ba3SnO", "space_group": "Pm-3m", "property": "lattice thermal conductivity", "of": {"temperature_K": 300}, "method": {"name": "harmonic phonons by finite displacements in r²SCAN+rVV10", "program": "Our DFT code for the forces and phonopy 4.13 for the interpolation, with our own scripts for the force constants and sums", "known_error": "In our tests of r²SCAN, 11 of 136 crystals with a measured structure had an imaginary mode, and in 7 crystals whose lowest mode was at 20i to 73i cm⁻¹, VASP's lay within 9 cm⁻¹ of it."}, "notes": ["The electrons are smeared by 0.15 eV, which weakens any anomaly that comes from the Fermi surface.", "In a metal an imaginary mode can depend on the functional: in our test on a compound without moments, one of about 70i cm⁻¹ in r²SCAN was a real 75 in PBEsol.", "The k-points can move a metal's low modes far: in our tests a denser mesh raised one by half in one metal, and made a large imaginary one real in another.", "The values leave out spin–orbit coupling."], "caution": "The crystal's structure or ground state is in some doubt; see the notes after the results.", "structure": {"cell": {"a": 5.436}, "sites": [["Ba", "3c", 0, 0.5, 0.5], ["Sn", "1a", 0, 0, 0], ["O", "1b", 0.5, 0.5, 0.5]], "relaxed_in": "r²SCAN+rVV10", "starting_structure": "a measured one from the Crystallography Open Database"}, "values": {"conductivity_W_per_m_K": null}, "ground_state": {"method": "r²SCAN+rVV10", "program": "our DFT code", "energy_above_hull_meV_per_atom": 0, "magnetic_order": "none"}, "notes_on_the_results": {"notes": ["No conductivity was calculated, since the Boltzmann equation needs every phonon to be real.", "There are imaginary modes at 1 of the 5 wavevectors that were calculated. The lowest calculated mode is 12i cm⁻¹ at R. It has 100% of its kinetic energy on Ba. Ba moves furthest. So the crystal, as calculated, would probably distort at 0 K, unless zero-point motion prevents it. Heat can make such a structure stable, which harmonic phonons can't show.", "The remaining notes are on the crystal's structure and ground state.", "The ground state's bands, in r²SCAN+rVV10, touch or overlap only slightly, and that functional can close a real gap."]}, "run_times": {"this_property": ["Our DFT code, r²SCAN+rVV10 single point, 2 runs (5 atoms): 18 s (1,024 k-points) and 27 s (12×12×12 k-mesh) on 4 vCPUs.", "Our DFT code, r²SCAN+rVV10 single point, 14 runs: from 25 s (5 atoms, 1,024 k-points) to 6.6 min (20 atoms, 256 k-points) on 16 vCPUs, summing to 22 min.", "phonopy, phonon spectrum and thermal properties from given force constants (5 atoms): 1 s on 4 vCPUs (Intel Xeon).", "phonopy, phonon density of states from given force constants (5 atoms): 1 s on 4 vCPUs (Intel Xeon).", "Together these used 5.8 vCPU-hours."]}}